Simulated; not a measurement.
{"material": "amorphous Ta₂O₅ on GaSb", "family": "amorphous insulators on silicon, germanium and other cubic channels", "design": {"channel": "GaSb", "host": "Ta", "guest": null, "share": 0.4, "nitrogen": 0}, "what": "one periodic stack of amorphous Ta₂O₅ and GaSb(001), with two interfaces", "formula": "Ga48Ta42O117Sb40", "method": "A stack is periodic, with two abrupt interfaces on GaSb(001), and has no native oxide, interlayer, hydrogen or fixed charge. Both of the channel's faces end in Ga. The insulator has just enough extra anions to take the electrons of the faces' cut bonds. The insulator was melted and quenched between the faces by the learned potential PET-MAD, with every mass set to 25 u, under restraints that keep the channel whole, its back bonds free of anions, the anions apart and the film unpolarised. Then r²SCAN relaxed it for up to about eight steps at one k-point, with the channel's inner planes held, and lined up the two sides by the potentials at their atoms. The insulator's edges are medians over 6 cells of the glass alone, which PET-MAD quenched and r²SCAN relaxed. They are from PBE0 with 1/ε∞ of exact exchange, in one snapshot of PET-MAD's zero-point and 300 K vibrations. The channel's edges are HSE06's at r²SCAN's lattice, with the valence edge raised as spin–orbit coupling raises r²SCAN's. The code is our DFT code, but for the channel's lattice and spin–orbit shift and the glass's ε∞, which are VASP's.", "check_against_measurements": {"summary": "This method failed its check, against internal photoemission from one group on 12 channels and photoemission from seven groups on silicon. Between channels, a change in the insulator's conduction edge over the channel's valence edge was 0.68 eV off (root mean square), where 0.5 was allowed and predicting no change gives 0.70. A change of insulator was 0.69 eV off for electrons, against 0.64, and 0.87 for holes, against 0.92. Without silica, both were about twice as far off as predicting no change. Against internal photoemission, the conduction edges of insulators other than silica lay 0.5 eV too low on silicon, on average, and 0.5 eV too high on germanium. Barriers for holes were 0.7 eV too high on average, and Al₂O₃'s and HfO₂'s on silicon 0.9 to 2.3 eV too high. Nine of the alloy channels weren't compared, SiGe among them. The channel's gap, which the barrier for electrons subtracts, is unchecked, as are the density, the permittivity and the bonds.", "properties": {}}, "caveats": ["The potential feels no long-range field, and it sets where the ions near the interface end up, and so the interface's dipole. Melting eight pairs again in r²SCAN moved their mean barriers by up to 0.7 eV, and the standard errors leave that out.", "A stack has a gap if r²SCAN gives it over 0.3 eV at its one k-point. The others are averaged in, and the mean is unsound if they are the majority.", "By our own rule, a cell is partly crystallised if its cations' strongest Bragg peak is over half a perfect crystal's. Glassy ones have 0.15 to 0.4 of it, and some lie between.", "The hybrid's gaps of these glasses can miss those of real films by about 2 eV either way. Silica's is 9.9 eV against a measured 8.9 (Afanas'ev and Stesmans, 2000)."], "this_stack": {"electron_barrier_ev": 1.632, "hole_barrier_ev": 3.53, "r2scan_gap_at_one_k_point_ev": 1.171}, "mean_of_all_stacks": {"electron_barrier_ev": 1.364, "hole_barrier_ev": 3.799, "percent_with_a_gap": 100.0}, "partly_crystallised": false, "strongest_bragg_peak_of_the_cations": 0.229, "mean_atom_of_the_channel_faces": {"bonds_to_insulator_anions": 2.0, "bonds_to_insulator_cations": 0.062, "bonds_along_the_face": 0.0, "share_with_under_four_bonds": 0.0}, "largest_force_left_ev_angstrom": 0.08, "quench_ps": 13.8, "structure_from_learned_potential": {"lattice_angstrom": [[12.272, 0.0, 0.0], [0.0, 12.272, 0.0], [0.0, 0.0, 33.657]], "sites_fractional": [["Ga", 0.0228, 0.0551, 0.4614], ["Ga", 0.2468, 0.2192, 0.4576], ["Ga", 0.0349, 0.5334, 0.4578], ["Ga", 0.2249, 0.7349, 0.4592], ["Ga", 0.5205, 0.0005, 0.4528], ["Ga", 0.7111, 0.209, 0.4556], ["Ga", 0.5041, 0.5039, 0.4467], ["Ga", 0.7007, 0.7119, 0.4566], ["Sb", 0.1313, 0.3737, 0.4154], ["Sb", 0.3789, 0.1149, 0.4092], ["Sb", 0.1156, 0.8831, 0.417], ["Sb", 0.3676, 0.6315, 0.4096], ["Sb", 0.6265, 0.3652, 0.4087], ["Sb", 0.8721, 0.127, 0.4113], ["Sb", 0.6283, 0.8665, 0.4077], ["Sb", 0.8713, 0.6226, 0.415], ["Ga", 0.0016, 0.2549, 0.3671], ["Ga", 0.2445, 0.9938, 0.3667], ["Ga", 0.9972, 0.7533, 0.3686], ["Ga", 0.2475, 0.4976, 0.366], ["Ga", 0.4968, 0.246, 0.3642], ["Ga", 0.7547, 0.9982, 0.3646], ["Ga", 0.4965, 0.7478, 0.3637], ["Ga", 0.7532, 0.4987, 0.3659], ["Sb", 0.125, 0.125, 0.319], ["Sb", 0.375, 0.375, 0.319], ["Sb", 0.125, 0.625, 0.319], ["Sb", 0.375, 0.875, 0.319], ["Sb", 0.625, 0.125, 0.319], ["Sb", 0.875, 0.375, 0.319], ["Sb", 0.625, 0.625, 0.319], ["Sb", 0.875, 0.875, 0.319], ["Ga", 0.0, 0.0, 0.2735], ["Ga", 0.25, 0.25, 0.2735], ["Ga", 0.0, 0.5, 0.2735], ["Ga", 0.25, 0.75, 0.2735], ["Ga", 0.5, 0.0, 0.2735], ["Ga", 0.75, 0.25, 0.2735], ["Ga", 0.5, 0.5, 0.2735], ["Ga", 0.75, 0.75, 0.2735], ["Sb", 0.125, 0.375, 0.2279], ["Sb", 0.375, 0.125, 0.2279], ["Sb", 0.125, 0.875, 0.2279], ["Sb", 0.375, 0.625, 0.2279], ["Sb", 0.625, 0.375, 0.2279], ["Sb", 0.875, 0.125, 0.2279], ["Sb", 0.625, 0.875, 0.2279], ["Sb", 0.875, 0.625, 0.2279], ["Ga", 0.0, 0.25, 0.1823], ["Ga", 0.25, 0.0, 0.1823], ["Ga", 0.0, 0.75, 0.1823], ["Ga", 0.25, 0.5, 0.1823], ["Ga", 0.5, 0.25, 0.1823], ["Ga", 0.75, 0.0, 0.1823], ["Ga", 0.5, 0.75, 0.1823], ["Ga", 0.75, 0.5, 0.1823], ["Sb", 0.125, 0.125, 0.1367], ["Sb", 0.375, 0.375, 0.1367], ["Sb", 0.125, 0.625, 0.1367], ["Sb", 0.375, 0.875, 0.1367], ["Sb", 0.625, 0.125, 0.1367], ["Sb", 0.875, 0.375, 0.1367], ["Sb", 0.625, 0.625, 0.1367], ["Sb", 0.875, 0.875, 0.1367], ["Ga", 0.0052, 0.0008, 0.0911], ["Ga", 0.2494, 0.2493, 0.0896], ["Ga", 0.0109, 0.4886, 0.0922], ["Ga", 0.2463, 0.7568, 0.0929], ["Ga", 0.5079, 0.9957, 0.0873], ["Ga", 0.7489, 0.2505, 0.0903], ["Ga", 0.5106, 0.4904, 0.093], ["Ga", 0.745, 0.7559, 0.0921], ["Sb", 0.1277, 0.372, 0.0406], ["Sb", 0.3816, 0.1331, 0.0442], ["Sb", 0.1338, 0.8846, 0.045], ["Sb", 0.3834, 0.6264, 0.0571], ["Sb", 0.6278, 0.3752, 0.0421], ["Sb", 0.8876, 0.1359, 0.0474], ["Sb", 0.6417, 0.8737, 0.0386], ["Sb", 0.8764, 0.6201, 0.0555], ["Ga", 0.9662, 0.2828, 0.9949], ["Ga", 0.2482, 0.0236, 0.9979], ["Ga", 0.0215, 0.7219, 0.0151], ["Ga", 0.2508, 0.5288, 0.0095], ["Ga", 0.476, 0.2802, 0.996], ["Ga", 0.797, 0.9988, 0.9987], ["Ga", 0.5004, 0.7312, 0.006], ["Ga", 0.7765, 0.4956, 0.0044], ["Ta", 0.9501, 0.2521, 0.7208], ["O", 0.4423, 0.8057, 0.8951], ["O", 0.0792, 0.1635, 0.8584], ["O", 0.1696, 0.2772, 0.6171], ["Ta", 0.6182, 0.5316, 0.7863], ["O", 0.1351, 0.6289, 0.4737], ["O", 0.5487, 0.0545, 0.57], ["O", 0.2738, 0.9896, 0.6226], ["Ta", 0.9132, 0.5645, 0.5519], ["O", 0.8915, 0.9292, 0.5713], ["O", 0.4061, 0.4031, 0.9765], ["O", 0.4067, 0.8171, 0.9779], ["O", 0.6955, 0.7421, 0.5113], ["O", 0.5818, 0.0147, 0.7322], ["O", 0.5244, 0.2026, 0.9543], ["Ta", 0.6732, 0.0575, 0.7751], ["Ta", 0.515, 0.7718, 0.8456], ["Ta", 0.8852, 0.4922, 0.9275], ["Ta", 0.3112, 0.2899, 0.6341], ["Ta", 0.22, 0.2692, 0.854], ["O", 0.601, 0.5962, 0.4748], ["Ta", 0.9828, 0.111, 0.8191], ["Ta", 0.4099, 0.0294, 0.8377], ["O", 0.6025, 0.7721, 0.6605], ["O", 0.944, 0.5654, 0.8814], ["O", 0.7627, 0.5533, 0.7686], ["Ta", 0.1486, 0.629, 0.6164], ["O", 0.7854, 0.5739, 0.955], ["Ta", 0.4125, 0.5188, 0.6011], ["O", 0.4942, 0.819, 0.7178], ["O", 0.0524, 0.5403, 0.7317], ["Ta", 0.9682, 0.8226, 0.7831], ["O", 0.0409, 0.6286, 0.5777], ["O", 0.6567, 0.8052, 0.865], ["O", 0.7587, 0.5243, 0.5345], ["O", 0.5302, 0.3082, 0.8433], ["O", 0.0903, 0.7877, 0.819], ["O", 0.5097, 0.9905, 0.6495], ["O", 0.9392, 0.211, 0.7802], ["Ta", 0.4248, 0.9126, 0.9358], ["O", 0.5528, 0.2453, 0.5389], ["O", 0.1915, 0.5333, 0.8157], ["O", 0.8498, 0.8506, 0.8128], ["Ta", 0.337, 0.5377, 0.839], ["O", 0.9783, 0.2313, 0.5814], ["Ta", 0.1322, 0.6354, 0.9402], ["O", 0.5191, 0.6186, 0.9681], ["O", 0.752, 0.2205, 0.507], ["O", 0.3523, 0.6335, 0.7026], ["O", 0.8842, 0.3885, 0.7347], ["O", 0.0559, 0.9952, 0.9159], ["O", 0.7431, 0.9405, 0.6826], ["O", 0.2894, 0.925, 0.8375], ["O", 0.9672, 0.3119, 0.6638], ["O", 0.3512, 0.978, 0.5498], ["Ta", 0.2381, 0.8031, 0.8058], ["Ta", 0.1421, 0.008, 0.738], ["Ta", 0.4922, 0.6771, 0.696], ["O", 0.9904, 0.2355, 0.9429], ["O", 0.452, 0.4312, 0.4904], ["O", 0.6635, 0.4695, 0.8367], ["O", 0.9217, 0.4509, 0.591], ["O", 0.6692, 0.6502, 0.5863], ["Ta", 0.6681, 0.1136, 0.5357], ["O", 0.1555, 0.643, 0.6727], ["Ta", 0.8855, 0.0038, 0.6992], ["O", 0.3936, 0.2749, 0.7646], ["O", 0.9742, 0.8918, 0.7325], ["O", 0.3531, 0.3783, 0.5759], ["Ta", 0.0714, 0.5101, 0.8523], ["O", 0.1438, 0.1271, 0.4725], ["O", 0.7938, 0.3971, 0.8983], ["O", 0.5251, 0.4972, 0.5622], ["O", 0.7842, 0.1161, 0.5731], ["O", 0.0968, 0.2932, 0.7251], ["Ta", 0.1003, 0.1407, 0.9286], ["O", 0.9847, 0.7184, 0.9611], ["O", 0.4862, 0.8915, 0.816], ["Ta", 0.0214, 0.3479, 0.6155], ["O", 0.3123, 0.3903, 0.8605], ["Ta", 0.9883, 0.8602, 0.931], ["O", 0.1481, 0.6435, 0.9999], ["O", 0.5681, 0.5969, 0.7314], ["O", 0.0915, 0.3731, 0.8693], ["O", 0.3503, 0.7063, 0.8289], ["O", 0.445, 0.8514, 0.5949], ["O", 0.7162, 0.9944, 0.9033], ["O", 0.1724, 0.589, 0.8872], ["Ta", 0.7691, 0.9149, 0.8615], ["O", 0.9726, 0.507, 0.5073], ["O", 0.3897, 0.4291, 0.6451], ["O", 0.8058, 0.0184, 0.7546], ["O", 0.8455, 0.1542, 0.6944], ["O", 0.2896, 0.6068, 0.5923], ["O", 0.9693, 0.4818, 0.8084], ["O", 0.5734, 0.6668, 0.8107], ["O", 0.2832, 0.5653, 0.9542], ["Ta", 0.245, 0.2915, 0.7443], ["Ta", 0.9174, 0.5239, 0.7603], ["O", 0.0705, 0.0304, 0.5904], ["O", 0.4875, 0.8985, 0.4922], ["O", 0.5611, 0.4312, 0.9185], ["O", 0.8745, 0.3963, 0.9792], ["O", 0.2206, 0.22, 0.91], ["Ta", 0.7794, 0.8476, 0.5507], ["O", 0.1371, 0.7958, 0.6173], ["O", 0.3296, 0.2424, 0.5038], ["O", 0.1314, 0.7832, 0.9214], ["O", 0.1671, 0.9546, 0.6873], ["O", 0.7296, 0.1093, 0.9701], ["O", 0.9607, 0.0666, 0.5118], ["O", 0.6774, 0.9869, 0.8232], ["O", 0.2171, 0.6907, 0.7625], ["O", 0.7232, 0.9661, 0.5201], ["O", 0.1909, 0.2922, 0.7984], ["O", 0.2977, 0.9906, 0.947], ["Ta", 0.1285, 0.9419, 0.6315], ["O", 0.317, 0.1517, 0.8411], ["O", 0.4726, 0.0303, 0.8875], ["O", 0.0518, 0.9945, 0.7926], ["O", 0.2579, 0.4469, 0.734], ["O", 0.1395, 0.1168, 0.981], ["O", 0.587, 0.3919, 0.7645], ["Ta", 0.4064, 0.8421, 0.5325], ["O", 0.4997, 0.7111, 0.5492], ["Ta", 0.6249, 0.1062, 0.9312], ["O", 0.5483, 0.9788, 0.9564], ["O", 0.299, 0.2603, 0.6869], ["O", 0.8738, 0.0477, 0.8471], ["O", 0.0373, 0.5119, 0.946], ["O", 0.8914, 0.8399, 0.8904], ["Ta", 0.5898, 0.9221, 0.6879], ["O", 0.0169, 0.0945, 0.7212], ["Ta", 0.4188, 0.0219, 0.5998], ["O", 0.6739, 0.2081, 0.779], ["Ta", 0.2, 0.587, 0.7234], ["Ta", 0.6465, 0.3668, 0.8799], ["O", 0.1173, 0.4784, 0.6241], ["O", 0.8672, 0.7152, 0.5499], ["O", 0.2343, 0.8983, 0.7627], ["Ta", 0.5274, 0.2691, 0.7907], ["O", 0.4407, 0.5059, 0.8035], ["O", 0.9026, 0.9214, 0.9717], ["O", 0.6673, 0.2166, 0.8926], ["O", 0.9342, 0.6851, 0.7659], ["Ta", 0.4387, 0.5194, 0.9405], ["O", 0.6064, 0.105, 0.4759], ["O", 0.4176, 0.572, 0.8872], ["O", 0.2298, 0.1249, 0.7457], ["Ta", 0.9404, 0.0843, 0.5647], ["O", 0.6765, 0.8614, 0.5918], ["O", 0.2925, 0.7767, 0.507], ["O", 0.4867, 0.6266, 0.6346], ["O", 0.3925, 0.1756, 0.6123], ["Ta", 0.5697, 0.7554, 0.6044], ["Ta", 0.6288, 0.5981, 0.5336], ["O", 0.5037, 0.1047, 0.8005], ["O", 0.9731, 0.9672, 0.656], ["Ta", 0.4313, 0.3263, 0.5289]]}, "structure_after_r2scan": {"lattice_angstrom": [[12.272, 0.0, 0.0], [0.0, 12.272, 0.0], [0.0, 0.0, 33.657]], "sites_fractional": [["Ga", 0.0318, 0.0605, 0.4599], ["Ga", 0.2438, 0.2325, 0.4547], ["Ga", 0.0248, 0.5305, 0.4548], ["Ga", 0.2138, 0.728, 0.4561], ["Ga", 0.5153, 0.9978, 0.4491], ["Ga", 0.709, 0.2079, 0.4549], ["Ga", 0.5045, 0.5016, 0.4394], ["Ga", 0.6983, 0.7194, 0.4529], ["Sb", 0.1253, 0.3757, 0.4128], ["Sb", 0.3727, 0.1159, 0.4091], ["Sb", 0.1142, 0.8847, 0.4163], ["Sb", 0.361, 0.6294, 0.4081], ["Sb", 0.6257, 0.3583, 0.4063], ["Sb", 0.8734, 0.1286, 0.4116], ["Sb", 0.6283, 0.8704, 0.4045], ["Sb", 0.8678, 0.6266, 0.4137], ["Ga", 0.9994, 0.2537, 0.3657], ["Ga", 0.2438, 0.9926, 0.3656], ["Ga", 0.9961, 0.7539, 0.3676], ["Ga", 0.2448, 0.4957, 0.3641], ["Ga", 0.4926, 0.2414, 0.3629], ["Ga", 0.7577, 0.0018, 0.3638], ["Ga", 0.4947, 0.7462, 0.3631], ["Ga", 0.7525, 0.4986, 0.3652], ["Sb", 0.125, 0.125, 0.319], ["Sb", 0.375, 0.375, 0.319], ["Sb", 0.125, 0.625, 0.319], ["Sb", 0.375, 0.875, 0.319], ["Sb", 0.625, 0.125, 0.319], ["Sb", 0.875, 0.375, 0.319], ["Sb", 0.625, 0.625, 0.319], ["Sb", 0.875, 0.875, 0.319], ["Ga", 0.0, 0.0, 0.2735], ["Ga", 0.25, 0.25, 0.2735], ["Ga", 0.0, 0.5, 0.2735], ["Ga", 0.25, 0.75, 0.2735], ["Ga", 0.5, 0.0, 0.2735], ["Ga", 0.75, 0.25, 0.2735], ["Ga", 0.5, 0.5, 0.2735], ["Ga", 0.75, 0.75, 0.2735], ["Sb", 0.125, 0.375, 0.2279], ["Sb", 0.375, 0.125, 0.2279], ["Sb", 0.125, 0.875, 0.2279], ["Sb", 0.375, 0.625, 0.2279], ["Sb", 0.625, 0.375, 0.2279], ["Sb", 0.875, 0.125, 0.2279], ["Sb", 0.625, 0.875, 0.2279], ["Sb", 0.875, 0.625, 0.2279], ["Ga", 0.0, 0.25, 0.1823], ["Ga", 0.25, 0.0, 0.1823], ["Ga", 0.0, 0.75, 0.1823], ["Ga", 0.25, 0.5, 0.1823], ["Ga", 0.5, 0.25, 0.1823], ["Ga", 0.75, 0.0, 0.1823], ["Ga", 0.5, 0.75, 0.1823], ["Ga", 0.75, 0.5, 0.1823], ["Sb", 0.125, 0.125, 0.1367], ["Sb", 0.375, 0.375, 0.1367], ["Sb", 0.125, 0.625, 0.1367], ["Sb", 0.375, 0.875, 0.1367], ["Sb", 0.625, 0.125, 0.1367], ["Sb", 0.875, 0.375, 0.1367], ["Sb", 0.625, 0.625, 0.1367], ["Sb", 0.875, 0.875, 0.1367], ["Ga", 0.0023, 0.0034, 0.0916], ["Ga", 0.2474, 0.2498, 0.0891], ["Ga", 0.0083, 0.491, 0.0922], ["Ga", 0.2464, 0.7556, 0.0929], ["Ga", 0.5067, 0.9973, 0.0879], ["Ga", 0.7475, 0.2506, 0.0906], ["Ga", 0.5059, 0.4955, 0.0927], ["Ga", 0.7425, 0.7565, 0.0915], ["Sb", 0.1212, 0.3731, 0.0396], ["Sb", 0.383, 0.1345, 0.0439], ["Sb", 0.1278, 0.8813, 0.0455], ["Sb", 0.3768, 0.626, 0.0535], ["Sb", 0.6224, 0.3756, 0.0428], ["Sb", 0.8828, 0.1344, 0.0468], ["Sb", 0.6317, 0.8714, 0.0376], ["Sb", 0.8726, 0.6192, 0.0542], ["Ga", 0.9601, 0.2818, 0.9949], ["Ga", 0.2463, 0.0184, 0.0022], ["Ga", 0.0134, 0.724, 0.0135], ["Ga", 0.2394, 0.5301, 0.0068], ["Ga", 0.4701, 0.2881, 0.9961], ["Ga", 0.7855, 0.9951, 0.0004], ["Ga", 0.4844, 0.7383, 0.0013], ["Ga", 0.7705, 0.4916, 0.0049], ["Ta", 0.9187, 0.2475, 0.7149], ["O", 0.4139, 0.8043, 0.894], ["O", 0.0508, 0.1634, 0.8432], ["O", 0.1417, 0.2631, 0.6135], ["Ta", 0.5848, 0.5271, 0.7826], ["O", 0.1282, 0.6203, 0.4721], ["O", 0.5338, 0.0487, 0.5659], ["O", 0.2587, 0.9651, 0.6168], ["Ta", 0.8807, 0.5516, 0.5447], ["O", 0.8786, 0.9121, 0.5656], ["O", 0.3962, 0.4086, 0.9761], ["O", 0.3919, 0.8322, 0.976], ["O", 0.667, 0.7346, 0.5078], ["O", 0.5558, 0.9884, 0.7284], ["O", 0.5231, 0.2133, 0.9544], ["Ta", 0.6431, 0.0447, 0.7697], ["Ta", 0.4847, 0.7656, 0.8443], ["Ta", 0.8646, 0.486, 0.9268], ["Ta", 0.2828, 0.2728, 0.6301], ["Ta", 0.184, 0.2617, 0.8477], ["O", 0.5992, 0.6051, 0.462], ["Ta", 0.9459, 0.1041, 0.8108], ["Ta", 0.3695, 0.0216, 0.8294], ["O", 0.5803, 0.7545, 0.6552], ["O", 0.9233, 0.5646, 0.8814], ["O", 0.7296, 0.5467, 0.7648], ["Ta", 0.1127, 0.6172, 0.6118], ["O", 0.7693, 0.5695, 0.955], ["Ta", 0.3756, 0.5046, 0.5999], ["O", 0.4599, 0.806, 0.7095], ["O", 0.0268, 0.5348, 0.7314], ["Ta", 0.9357, 0.8176, 0.777], ["O", 0.9913, 0.6218, 0.5801], ["O", 0.6284, 0.8033, 0.8623], ["O", 0.7318, 0.5141, 0.5241], ["O", 0.5106, 0.296, 0.8388], ["O", 0.0568, 0.7704, 0.8112], ["O", 0.491, 0.9797, 0.6446], ["O", 0.8991, 0.2054, 0.7727], ["Ta", 0.3963, 0.9217, 0.931], ["O", 0.5425, 0.2435, 0.5372], ["O", 0.1612, 0.5359, 0.8124], ["O", 0.8227, 0.8433, 0.8097], ["Ta", 0.3062, 0.5312, 0.8371], ["O", 0.9566, 0.2154, 0.5764], ["Ta", 0.1123, 0.6314, 0.9373], ["O", 0.4984, 0.6273, 0.962], ["O", 0.7437, 0.2147, 0.5071], ["O", 0.3198, 0.6222, 0.6932], ["O", 0.8577, 0.3864, 0.7296], ["O", 0.041, 0.9923, 0.9195], ["O", 0.7197, 0.9248, 0.6777], ["O", 0.2527, 0.9174, 0.8268], ["O", 0.9343, 0.3069, 0.6579], ["O", 0.339, 0.9712, 0.5444], ["Ta", 0.2055, 0.7861, 0.7988], ["Ta", 0.1086, 0.9987, 0.733], ["Ta", 0.4618, 0.6636, 0.6896], ["O", 0.9893, 0.2207, 0.9455], ["O", 0.4987, 0.4619, 0.4943], ["O", 0.6351, 0.4642, 0.8326], ["O", 0.8916, 0.4337, 0.5831], ["O", 0.644, 0.6251, 0.5779], ["Ta", 0.6558, 0.1048, 0.5325], ["O", 0.1152, 0.6251, 0.6679], ["Ta", 0.8588, 0.9966, 0.6922], ["O", 0.3647, 0.2663, 0.7594], ["O", 0.9476, 0.885, 0.7253], ["O", 0.3354, 0.3605, 0.5735], ["Ta", 0.0426, 0.5081, 0.8491], ["O", 0.1441, 0.1425, 0.4754], ["O", 0.7691, 0.3994, 0.8954], ["O", 0.4937, 0.4829, 0.5631], ["O", 0.7689, 0.0971, 0.5702], ["O", 0.0666, 0.2823, 0.7192], ["Ta", 0.103, 0.1256, 0.9365], ["O", 0.9686, 0.717, 0.9601], ["O", 0.4572, 0.8821, 0.8134], ["Ta", 0.9917, 0.3365, 0.6095], ["O", 0.2792, 0.3834, 0.8558], ["Ta", 0.9664, 0.8562, 0.9292], ["O", 0.138, 0.6459, 0.9961], ["O", 0.5336, 0.5874, 0.7277], ["O", 0.0596, 0.369, 0.8647], ["O", 0.3192, 0.7022, 0.8264], ["O", 0.438, 0.8408, 0.5875], ["O", 0.6915, 0.9942, 0.9001], ["O", 0.1512, 0.5777, 0.8845], ["Ta", 0.7422, 0.9118, 0.8586], ["O", 0.9591, 0.4986, 0.5039], ["O", 0.3455, 0.4178, 0.6438], ["O", 0.7776, 0.0088, 0.7495], ["O", 0.8165, 0.1465, 0.688], ["O", 0.2563, 0.5941, 0.5877], ["O", 0.9352, 0.4863, 0.8059], ["O", 0.5439, 0.6612, 0.8089], ["O", 0.2647, 0.5603, 0.9506], ["Ta", 0.2164, 0.2799, 0.7392], ["Ta", 0.8855, 0.5209, 0.7566], ["O", 0.0594, 0.0197, 0.5847], ["O", 0.4749, 0.8915, 0.4862], ["O", 0.5378, 0.4292, 0.9136], ["O", 0.8615, 0.3882, 0.9769], ["O", 0.1939, 0.2052, 0.903], ["Ta", 0.7624, 0.8349, 0.5447], ["O", 0.1131, 0.7836, 0.6137], ["O", 0.3409, 0.2926, 0.4923], ["O", 0.1058, 0.7765, 0.9155], ["O", 0.1425, 0.9576, 0.6814], ["O", 0.7251, 0.1069, 0.9696], ["O", 0.9531, 0.0563, 0.5075], ["O", 0.651, 0.9808, 0.8191], ["O", 0.2021, 0.6768, 0.7562], ["O", 0.7083, 0.9559, 0.5156], ["O", 0.1639, 0.2979, 0.7921], ["O", 0.2671, 0.9972, 0.9465], ["Ta", 0.1118, 0.9306, 0.6262], ["O", 0.2826, 0.1486, 0.8318], ["O", 0.4156, 0.0221, 0.8807], ["O", 0.0143, 0.9824, 0.7867], ["O", 0.2299, 0.4341, 0.7258], ["O", 0.1431, 0.125, 0.9895], ["O", 0.5557, 0.3857, 0.762], ["Ta", 0.3951, 0.8348, 0.5267], ["O", 0.4795, 0.6946, 0.5425], ["Ta", 0.6192, 0.112, 0.9317], ["O", 0.5213, 0.9931, 0.9484], ["O", 0.2699, 0.2397, 0.6827], ["O", 0.8434, 0.0442, 0.8431], ["O", 0.0179, 0.5102, 0.9451], ["O", 0.8663, 0.8433, 0.8888], ["Ta", 0.5664, 0.9034, 0.682], ["O", 0.9858, 0.0882, 0.7162], ["Ta", 0.4039, 0.0101, 0.5946], ["O", 0.6397, 0.1965, 0.7693], ["Ta", 0.1721, 0.5733, 0.7175], ["Ta", 0.624, 0.3635, 0.8758], ["O", 0.0887, 0.4636, 0.6162], ["O", 0.8499, 0.7041, 0.5357], ["O", 0.1932, 0.8816, 0.7553], ["Ta", 0.499, 0.2581, 0.786], ["O", 0.4096, 0.5025, 0.8007], ["O", 0.8847, 0.9147, 0.9715], ["O", 0.6518, 0.2142, 0.8895], ["O", 0.8959, 0.6831, 0.7575], ["Ta", 0.4208, 0.5208, 0.9373], ["O", 0.6009, 0.1023, 0.4734], ["O", 0.3927, 0.5696, 0.8835], ["O", 0.1947, 0.1151, 0.7449], ["Ta", 0.9262, 0.0673, 0.5601], ["O", 0.6654, 0.8366, 0.5878], ["O", 0.2773, 0.7716, 0.5038], ["O", 0.4618, 0.6122, 0.6296], ["O", 0.367, 0.1579, 0.6091], ["Ta", 0.5538, 0.7319, 0.598], ["Ta", 0.5966, 0.5828, 0.5218], ["O", 0.4736, 0.0935, 0.7944], ["O", 0.9481, 0.964, 0.6493], ["Ta", 0.4391, 0.3448, 0.5287]]}, "definitions": "The barrier for holes is the channel's valence edge less the insulator's, and that for electrons is the insulator's conduction edge less the channel's. By our own rule, the glass's valence edge passes over one filled level for every 20 anions, which in oxides usually puts it 0.2 to 0.7 eV under the highest, and with nitrogen can put it further. Its conduction edge passes over up to as many empty levels that are spread over fewer than ten atoms.", "run_times": ["r²SCAN and HSE06 on the channel's crystal in our DFT code (8 atoms): 64 s on 16 vCPUs (AMD EPYC).", "melt, quench and vibrations of the glass with PET-MAD, 6 runs (98 atoms): 900 to 1,981 s each on 4 vCPUs (AMD EPYC, Intel Xeon).", "r²SCAN relaxation of the glass in our DFT code, 6 runs (98 atoms): 135 to 507 s each on 16 vCPUs (AMD EPYC, Intel Xeon).", "levels of the glass in our DFT code, once with HSE06 and twice with dielectric-dependent PBE0, 6 runs (98 atoms): 205 to 414 s each on 16 vCPUs (AMD EPYC).", "melt and quench of the insulator on the channel with PET-MAD, 10 runs (247 atoms): 1,082 to 1,344 s each on 16 vCPUs (AMD EPYC).", "r²SCAN relaxation of the stack in our DFT code, 10 runs (247 atoms): 300 to 1,404 s each on 16 vCPUs (AMD EPYC, Intel Xeon)."]}